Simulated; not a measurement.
{"formula": "Rb3EuSi2O7", "space_group": "P6_3/mmc", "property": "band gap", "method": {"name": "HSE06, without phonons or spin–orbit coupling", "program": "dft", "known_error": "We have no test on trivalent europium, whose empty 4f level may set the gap, and in our tests on three chalcogenides of divalent europium, whose gaps start from 4f levels, HSE06 was 1 to 1.5 eV narrower than the measured gap."}, "notes": ["HSE06 with spin–orbit coupling isn't set up here for magnets.", "Spin–orbit coupling, which is left out, splits a partly filled f shell, and may change this gap markedly.", "The remaining notes are on the crystal's structure and ground state.", "r²SCAN puts Eu's filled 4f levels too high, which narrows the gap of a compound of divalent Eu or closes it, and its volume can be 5% too small. It also binds trivalent Eu too weakly, by about 0.6 eV for each Eu atom beyond its usual error, in our test against measurement.", "r²SCAN can choose the wrong magnetic order, or give one to a crystal that really has none."], "caution": "The crystal's structure or ground state is in some doubt; see the notes after the results.", "values": {"band_gap_eV": 3.25, "gap_type": "direct", "valence_top_at": "Γ", "conduction_bottom_at": "Γ", "least_direct_gap_eV": 3.25, "band_gap_with_spin_orbit_eV": null}, "structure": {"cell": {"a": 5.932, "c": 14.217}, "sites": [["Rb", "2b", 0, 0, 0.25], ["Rb", "4f", "1/3", "2/3", 0.5958], ["Eu", "2a", 0, 0, 0], ["Si", "4f", "1/3", "2/3", 0.1328], ["O", "2c", "1/3", "2/3", 0.25], ["O", "12k", 0.1831, 0.3662, 0.0967]], "relaxed_in": "r²SCAN", "starting_structure": "a guess, made by putting other elements into another crystal's structure, and relaxing or resizing it with learned potentials"}, "ground_state": {"method": "r²SCAN", "program": "dft", "energy_above_hull_meV_per_atom": 0, "band_gap_eV": 0.58, "magnetic_order": "ferromagnetic", "kind_of_order_is_decided_in_this_method": false}, "notes_on_the_results": {"notes": ["Both edges belong to the majority spin.", "The remaining notes are on the crystal's structure and ground state.", "Its Eu has a moment of about 6 μB, which marks it as trivalent, or nearly so. The real trivalent ion has no moment in its ground state, since its orbital moment, which is left out here, cancels its spin. r²SCAN also puts its one empty majority-spin 4f level at or just above the Fermi level, which closes any real gap or makes it far too narrow.", "The magnetic order is undecided, since the lowest states are too close to rank with confidence.", "The gap depends on the order: in r²SCAN and on the same k-points, another state, with opposed spins and no net moment, has a gap that is 0.07 eV wider."]}, "run_times": {"this_property": ["HSE06 single point with band energies (26 atoms, 32 k-points, bands at 3 k-points, spin-polarised): 77 s on 16 vCPUs (Intel Xeon)."]}}